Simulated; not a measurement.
{"formula": "Mg30ZnVO32", "space_group": "P4/mmm", "property": "magnetic ground state among collinear orders", "method": {"name": "r²SCAN+U (U = 1 eV on V)", "program": "dft", "known_error": "On oxides and halides with a U in our tests, it told rightly whether a magnet has a net moment or is an antiferromagnet in 158 of 184, missed measured ordered moments by 0.3 μB on average, and gave an order to 10 of 11 that really have none. Its competing phases and elements may have used any of our builds. Put on one zero, their energies agreed within 0.13 meV per atom in nine of ten, but about one magnetic run in fifty ended in another state."}, "notes": ["The moments are spins alone, and a site's is that within a sphere whose radius is about 0.4 of its atom's shortest bond.", "In our tests on oxides, the gap in r²SCAN with a U missed measured ones by 0.5 eV on average, and was about as often too wide as too narrow."], "caution": "Some of these results are doubtful; see the notes after them.", "structure": {"cell": {"a": 8.423, "c": 8.424}, "sites": [["Mg", "1a", 0, 0, 0], ["Mg", "1b", 0, 0, 0.5], ["Mg", "2e", 0, 0.5, 0.5], ["Mg", "2f", 0, 0.5, 0], ["Mg", "4j", 0.2501, 0.2501, 0], ["Mg", "4k", 0.2496, 0.2496, 0.5], ["Mg", "8s", 0.25, 0, 0.2499], ["Mg", "8t", 0.2495, 0.5, 0.2494], ["Zn", "1c", 0.5, 0.5, 0], ["V", "1d", 0.5, 0.5, 0.5], ["O", "2g", 0, 0, 0.2499], ["O", "2h", 0.5, 0.5, 0.2474], ["O", "4i", 0, 0.5, 0.2498], ["O", "4l", 0.2497, 0, 0], ["O", "4m", 0.2495, 0, 0.5], ["O", "4n", 0.2465, 0.5, 0], ["O", "4o", 0.2455, 0.5, 0.5], ["O", "8r", 0.2504, 0.2504, 0.25]], "relaxed_in": "r²SCAN+U (U = 1 eV on V)", "starting_structure": "a calculated one from the Materials Project"}, "values": {"magnetic_order": "ferromagnetic", "kind_of_order_is_decided_in_this_method": false, "net_moment_μB_per_formula_unit": 3.0, "magnetisation_T": 0.058, "site_moments_μB": {"V": 2.22}}, "ground_state": {"method": "r²SCAN+U", "program": "dft", "energy_above_hull_meV_per_atom": 13}, "notes_on_the_results": {"notes": ["The magnetic order is undecided, since the lowest states are too close to rank with confidence. One of them has opposed spins and no net moment, and the values are for another. The spins lie 8.4 Å or more apart and hardly couple, so they would be paramagnetic at all but the lowest temperatures.", "This is the lowest state found from seven collinear starts. With the full k-points, and relaxed only where that promised a gain, the best other state, in which the share of V–V pairs that are opposed is 1/3 at 8.42 Å, lies within 0.1 meV per V of it."]}}